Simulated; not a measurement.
{"material": "amorphous Hf₆₅Ta₃₅ oxide", "family": "optical oxide films and glasses", "design": {"base": "Hf", "second": "Ta", "second_percent": 35, "third": null, "third_percent": 0, "fourth": null, "fourth_percent": 0}, "nominal_atomic_percent": {"Hf": 20.47, "O": 68.5, "Ta": 11.02}, "method": "One cell of this glass, which learned potentials quenched from the melt and DFT then relaxed. One cell's values scatter about the glass's. Springs kept the hot anions from pairing. So fast a quench leaves more disorder than a real glass has, and the composition may really crystallise or unmix. VASP then calculated the cells in r²SCAN+rVV10 at one k-point, without spin. A cell counts as relaxed if no force is over 0.15 eV/Å. A learned potential proposes how the ions follow a strain or a field, and directions in which it slides are pinned. That can leave one cell's modulus a fifth too high. The moduli are Voigt's averages, an upper bound. Neighbours are counted within 1.32 times the cation's usual distance to its three nearest anions, and their means are over the cations. The mean bond length averages each kind of bond's median. The formation energy is from the elements' crystals and molecules, whose runs had their own cutoff and k-meshes, with no correction. The electrons' responses are plain r²SCAN's. The spectrum is of independent electrons on a finer mesh, with the empty bands raised by HSE06's shift. Tauc's line is fitted where α is 30,000 to 200,000 per cm, and no gap is given where it ends well below the cells' lowest transitions. The index is at 633 nm, from ε∞ in a finite field, with that spectrum's dispersion.", "check_against_measurements": {"summary": "Against measurements on dense films and bulk glasses of oxides and oxynitrides, this method's mean error, and its root-mean-square error in a change, were: density 1% low and 5% (45 cases); Young's modulus 18% low and 21% (29 cases); index 1% high and 3% (34 cases); dielectric constant κ 3% low and 37% (76 cases); Tauc gap 13% low and 23% (31 cases, and 1 with no value). Over amorphous materials of all sorts, they were 1% high and 2% for 50 bond lengths, and 1% high and 13% for 53 coordination numbers. No formation energy or thermal conductivity was compared.", "properties": {"density": {"bar": "met", "least_change_taken_as_resolved": "12%"}, "Young's modulus": {"bar": "missed, with an error in a change of 21% (23% among films), against a bar of 11% and 64% for predicting no change", "least_change_taken_as_resolved": "26%"}, "refractive index": {"bar": "missed, with an error in a change of 4.1% among films, against a bar of 3.5% and 19% for predicting no change", "least_change_taken_as_resolved": "7%"}, "dielectric constant κ": {"bar": "missed, with an error in a change of 37% (45% among films), against a bar of 15% and 90% for predicting no change", "least_change_taken_as_resolved": "57%"}, "Tauc gap": {"bar": "missed, with an error in a change of 23%, against a bar of 9% and 39% for predicting no change", "least_change_taken_as_resolved": "26%"}, "mean bond length": {"bar": "missed, with an error in a change of 2.7% among films, against a bar of 2% and 22% for predicting no change", "least_change_taken_as_resolved": "4%"}, "mean coordination number": {"bar": "missed, with an error in a change of 13% (15% among films), against a bar of 10% and 69% for predicting no change", "least_change_taken_as_resolved": "17%"}}}, "atoms_in_the_cell": {"Hf": 20, "O": 70, "Ta": 12}, "density_g_per_cm3": 8.905, "youngs_modulus_gpa": 138.034, "mean_coordination": 6.25, "mean_bond_length_angstrom": 2.067, "formation_energy_ev_per_atom": -3.439, "bulk_modulus_gpa": 114.435, "shear_modulus_gpa": 53.132, "failures": [], "structure_from_the_learned_potential": {"cubic_cell_side_angstrom": 10.903, "positions_angstrom": {"Hf": [[8.694, 3.679, 1.882], [10.589, 2.641, 9.933], [0.186, 8.226, 1.107], [3.518, 9.434, 6.945], [2.568, 3.679, 9.56], [5.901, 5.189, 4.633], [2.857, 6.786, 3.282], [0.466, 6.859, 5.601], [5.247, 0.991, 1.337], [8.842, 8.756, 9.486], [1.734, 1.498, 1.665], [9.848, 5.458, 8.222], [3.292, 0.476, 9.459], [5.265, 3.393, 7.593], [4.204, 1.85, 4.445], [6.446, 10.81, 8.825], [1.035, 8.304, 8.725], [3.405, 6.175, 6.886], [8.877, 3.579, 4.989], [6.332, 6.859, 8.233]], "O": [[6.648, 2.207, 8.786], [7.194, 0.457, 1.676], [4.075, 9.363, 9.915], [1.59, 1.848, 9.49], [7.085, 3.966, 5.722], [10.758, 2.861, 5.636], [10.459, 7.562, 10.032], [3.769, 5.832, 4.88], [3.121, 10.271, 5.229], [6.361, 4.759, 8.992], [4.635, 7.811, 7.27], [7.859, 0.086, 7.468], [1.108, 6.524, 1.694], [6.896, 9.515, 3.646], [6.594, 7.916, 1.264], [6.853, 8.813, 8.925], [6.821, 7.09, 3.819], [1.525, 8.092, 4.24], [2.278, 0.768, 3.483], [8.925, 3.86, 9.213], [8.318, 6.714, 8.81], [9.237, 7.104, 1.889], [8.284, 2.314, 3.247], [9.66, 7.53, 4.768], [5.488, 5.635, 2.321], [0.203, 10.61, 5.51], [9.606, 5.094, 6.304], [1.683, 8.645, 10.729], [8.128, 10.759, 10.09], [2.888, 4.936, 2.328], [2.112, 10.058, 8.276], [4.263, 8.107, 4.008], [3.915, 4.464, 10.863], [1.626, 3.34, 0.669], [5.137, 6.87, 9.862], [6.061, 3.009, 0.818], [1.364, 3.066, 3.165], [5.332, 0.585, 10.355], [8.641, 1.531, 5.485], [10.099, 1.535, 8.203], [2.709, 2.736, 5.554], [4.657, 10.173, 2.146], [10.096, 4.251, 3.241], [0.573, 4.305, 9.07], [2.05, 7.885, 6.699], [9.519, 9.412, 0.51], [7.268, 7.67, 6.465], [3.783, 7.629, 1.551], [0.843, 9.731, 2.398], [4.671, 10.806, 7.82], [5.107, 2.115, 6.168], [3.988, 2.341, 8.915], [8.612, 2.297, 0.236], [1.529, 5.226, 6.384], [1.134, 5.547, 4.01], [3.516, 4.504, 7.966], [7.714, 4.872, 3.318], [3.866, 2.29, 2.175], [2.535, 6.91, 9.051], [7.684, 5.024, 0.629], [5.435, 5.471, 6.734], [10.773, 7.098, 7.527], [10.316, 4.229, 0.759], [4.967, 3.645, 3.821], [8.542, 10.064, 5.283], [5.916, 1.008, 3.774], [9.283, 10.843, 2.79], [10.767, 1.191, 0.722], [3.031, 0.591, 0.535], [10.064, 9.603, 8.134]], "Ta": [[7.545, 6.436, 1.958], [9.579, 0.336, 6.891], [1.443, 10.098, 4.22], [7.982, 8.278, 4.94], [8.951, 0.315, 0.908], [7.207, 3.485, 10.036], [3.62, 7.731, 10.499], [1.312, 3.762, 5.057], [0.805, 4.625, 2.054], [4.525, 4.148, 1.7], [7.801, 0.497, 3.894], [5.412, 8.623, 2.67]]}}, "structure_relaxed_by_dft": {"cubic_cell_side_angstrom": 10.856, "positions_angstrom": {"Hf": [[8.633, 3.667, 1.884], [10.575, 2.654, 9.92], [0.196, 8.187, 1.086], [3.518, 9.399, 6.887], [2.594, 3.673, 9.501], [5.845, 5.177, 4.617], [2.847, 6.727, 3.259], [0.456, 6.84, 5.558], [5.209, 0.979, 1.35], [8.805, 8.707, 9.452], [1.727, 1.478, 1.65], [9.84, 5.451, 8.216], [3.297, 0.496, 9.402], [5.299, 3.379, 7.506], [4.156, 1.803, 4.419], [6.419, 10.747, 8.783], [1.02, 8.309, 8.651], [3.378, 6.153, 6.875], [8.806, 3.569, 4.995], [6.316, 6.825, 8.207]], "O": [[6.654, 2.184, 8.707], [7.162, 0.427, 1.673], [4.082, 9.332, 9.872], [1.605, 1.843, 9.43], [7.004, 3.922, 5.75], [10.686, 2.812, 5.627], [10.428, 7.505, 9.985], [3.727, 5.766, 4.863], [3.142, 10.246, 5.163], [6.339, 4.736, 8.945], [4.624, 7.788, 7.241], [7.852, 0.041, 7.44], [1.12, 6.496, 1.679], [6.843, 9.48, 3.658], [6.567, 7.9, 1.251], [6.82, 8.76, 8.9], [6.789, 7.066, 3.809], [1.526, 8.056, 4.188], [2.261, 0.792, 3.475], [8.899, 3.855, 9.186], [8.293, 6.682, 8.798], [9.213, 7.054, 1.865], [8.226, 2.315, 3.25], [9.62, 7.491, 4.703], [5.428, 5.646, 2.36], [0.218, 10.556, 5.502], [9.554, 5.062, 6.293], [1.68, 8.625, 10.649], [8.106, 10.705, 10.035], [2.858, 4.881, 2.325], [2.123, 10.034, 8.219], [4.248, 8.037, 4.023], [3.895, 4.472, 10.828], [1.586, 3.315, 0.64], [5.116, 6.833, 9.827], [6.033, 2.995, 0.834], [1.333, 3.042, 3.151], [5.342, 0.589, 10.318], [8.564, 1.533, 5.483], [10.049, 1.548, 8.195], [2.685, 2.717, 5.538], [4.594, 10.128, 2.172], [10.038, 4.237, 3.237], [0.598, 4.312, 9.04], [2.033, 7.879, 6.652], [9.465, 9.34, 0.524], [7.26, 7.638, 6.462], [3.757, 7.599, 1.548], [0.873, 9.732, 2.343], [4.659, 10.762, 7.774], [5.061, 2.054, 6.134], [4.025, 2.345, 8.887], [8.555, 2.281, 0.247], [1.499, 5.215, 6.377], [1.121, 5.52, 3.994], [3.52, 4.461, 7.893], [7.668, 4.85, 3.334], [3.813, 2.287, 2.16], [2.525, 6.869, 8.98], [7.623, 5.009, 0.634], [5.409, 5.474, 6.701], [10.705, 7.097, 7.467], [10.243, 4.202, 0.743], [4.952, 3.614, 3.798], [8.528, 10.031, 5.254], [5.868, 1.015, 3.713], [9.267, 10.802, 2.792], [10.725, 1.181, 0.7], [3.047, 0.59, 0.53], [10.067, 9.574, 8.13]], "Ta": [[7.505, 6.418, 1.957], [9.562, 0.361, 6.859], [1.446, 10.057, 4.183], [7.95, 8.253, 4.923], [8.912, 0.305, 0.893], [7.181, 3.449, 9.985], [3.594, 7.7, 10.441], [1.284, 3.74, 5.054], [0.782, 4.596, 2.048], [4.514, 4.118, 1.713], [7.767, 0.494, 3.872], [5.369, 8.575, 2.668]]}}, "run_times": ["melt and quench on the learned potential PET-MAD-S 1.6 (with VASP's single points, to correct its pressure), 4 runs (98 to 102 atoms): 7,473 to 9,599 s each on 4 vCPUs (AMD EPYC).", "r²SCAN+rVV10 relaxation in VASP, 6 runs (98 to 102 atoms): 290 to 548 s each on 16 vCPUs (AMD EPYC, Intel Xeon).", "r²SCAN response to a field in VASP, 4 runs (98 to 102 atoms): 936 to 1,709 s each on 16 vCPUs (AMD EPYC, Intel Xeon).", "r²SCAN+rVV10 force constants in VASP, 4 runs (98 to 102 atoms): 491 to 828 s each on 16 vCPUs (AMD EPYC, Intel Xeon).", "r²SCAN+rVV10 elastic constants in VASP, 6 runs (98 to 102 atoms): 798 to 1,495 s each on 16 vCPUs (AMD EPYC).", "HSE06 levels in VASP, 4 runs (98 to 102 atoms): 180 to 216 s each on 16 vCPUs (AMD EPYC, Intel Xeon).", "r²SCAN optical spectrum in VASP, 4 runs (98 to 102 atoms): 458 to 877 s each on 16 vCPUs (AMD EPYC, Intel Xeon).", "melt and quench on the learned potential PET-MAD-S 1.6, 2 runs (102 atoms): 5,418 to 5,987 s each on 4 vCPUs (Intel Xeon)."]}